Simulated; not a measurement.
{"formula": "C14H12N2O3", "space_group": "Cc", "property": "refractive index and optical absorption", "method": {"name": "r²SCAN+rVV10 by independent particles, moved to HSE06's gap, without excitons, local fields, phonons or spin–orbit coupling", "program": "dft", "known_error": "In our tests on three crystals of molecules or rare-gas atoms the refractive index was 6 to 9% too high, partly because their relaxed cells are denser than the measured ones."}, "notes": ["Local fields, which are strong in a molecule or a molecular ion, would lower the index most along its bonds, and can halve the birefringence, though they hardly changed a carbonate's.", "The onsets rest on HSE06's gap, which is too narrow in such crystals, and leave out excitons, which lower a real edge and so take back much of that error, or reverse it. In our two tests, that gap lay 0.3 and 0.4 eV above the measured edge of absorption.", "Coordinates of k are in the reciprocal axes of the conventional cell.", "The remaining notes are on the crystal's structure and ground state.", "In a crystal of molecules, the gap in r²SCAN+rVV10 was typically 35 to 45% narrower than by G₀W₀ in our tests."], "values": {"refractive_index_at_long_wavelengths": 2.0, "electronic_permittivity": 4.01, "refractive_index_at_589_nm": 2.28, "refractive_index_at_589_nm_by_polarisation": {"at 21° from a": 1.58, "along b": 2.03, "at 23° from c": 2.99}, "birefringence_at_long_wavelengths": 0.907, "birefringence_at_589_nm": 1.411, "abbe_number": null, "onset_of_direct_absorption_at_1_per_μm_eV": 2.69, "onset_above_band_gap_eV": 0.0, "onset_of_direct_absorption_at_10_per_μm_eV": 2.7, "direct_absorption_at_589_nm_per_μm": 0, "efficiency_of_an_ideal_solar_cell_0.5_μm_thick_by_direct_absorption_percent": 9.0}, "structure": {"cell": {"a": 10.306, "b": 13.18, "c": 8.329, "beta": 91.43}, "sites": [["C", "4a", 0, 0.0055, 0], ["C", "4a", 0.0145, 0.1952, 0.3954], ["C", "4a", 0.018, 0.2983, 0.3492], ["C", "4a", 0.0628, 0.1649, 0.5434], ["C", "4a", 0.0679, 0.3704, 0.4544], ["C", "4a", 0.1174, 0.238, 0.6503], ["C", "4a", 0.1178, 0.3411, 0.6051], ["C", "4a", 0.1679, 0.4161, 0.7154], ["C", "4a", 0.2747, 0.133, 0.1617], ["C", "4a", 0.2951, 0.2355, 0.1925], ["C", "4a", 0.3085, 0.0609, 0.2785], ["C", "4a", 0.349, 0.2662, 0.3389], ["C", "4a", 0.3634, 0.091, 0.4241], ["C", "4a", 0.3839, 0.1943, 0.4555], ["H", "4a", 0.0036, 0.0761, 0.0674], ["H", "4a", 0.0517, 0.0151, 0.8879], ["H", "4a", 0.0693, 0.4496, 0.4201], ["H", "4a", 0.1636, 0.4956, 0.6736], ["H", "4a", 0.1955, 0.27, 0.8475], ["H", "4a", 0.2324, 0.1092, 0.0474], ["H", "4a", 0.268, 0.2922, 0.1036], ["H", "4a", 0.2911, 0.019, 0.7556], ["H", "4a", 0.3644, 0.3458, 0.3652], ["H", "4a", 0.3891, 0.0361, 0.516], ["H", "4a", 0.3991, 0.4839, 0.9736], ["H", "4a", 0.4722, 0.3589, 0.8121], ["O", "4a", 0.0619, 0.0692, 0.6002], ["O", "4a", 0.165, 0.2072, 0.7915], ["O", "4a", 0.2128, 0.3961, 0.8511], ["N", "4a", 0.4338, 0.2327, 0.6023], ["N", "4a", 0.474, 0.1657, 0.6997]], "relaxed_in": "r²SCAN+rVV10", "starting_structure": "a measured one from the Crystallography Open Database"}, "ground_state": {"method": "r²SCAN+rVV10", "program": "dft", "energy_above_hull_meV_per_atom": 283, "magnetic_order": "none"}, "notes_on_the_results": {"notes": ["Every transition is moved up by 0.66 eV, which makes the least direct gap 2.69 eV, as in HSE06. That is also its band gap.", "The transition across r²SCAN+rVV10's least direct gap, at the zone-boundary point k = (0.5, 0.5, −0.5), is weak: its Kane energy 2|p|²/m is 0.02 eV, as a mean over polarisations. The first transition at that point whose mean Kane energy is 1 eV or more lies 0.05 eV higher. But absorption is strong just above that gap, so the transition across the least direct gap doesn't describe the edge.", "The polarisations' onsets lie close together: their spread, from where one reaches 1 per μm to where all do, is 0.03 eV.", "Up to 10 eV, the mean ε₂, smoothed by 0.1 eV, has 7 peaks, of which the lowest in energy and the most prominent are 7.0 at 2.8 eV, 3.8 at 4.1 eV, 3.5 at 6.2 eV and 3.6 at 6.6 eV.", "The mean index rises by 0.5612 from 656 to 486 nm, for an Abbe number of 2.3, which doesn't count, since the crystal absorbs at or near those wavelengths.", "Sunlight (AM1.5G) offers 4.1 mA/cm² above the band gap of 2.69 eV, of which a film 500 nm thick on a mirror, with no reflection at its front, absorbs 4.1. With only the radiative loss of a perfect absorber with that gap, a film's efficiency would be 9.0%.", "The remaining notes are on the crystal's structure and ground state.", "Its volume ends 8% smaller than in the measured structure from which it began. The calculation leaves out thermal and zero-point expansion."]}, "run_times": {"this_property": ["HSE06 single point with band energies (62 atoms, 3×3×3 k-mesh, bands at 6 k-points): 64 s on 32 vCPUs (Intel Xeon).", "r²SCAN+rVV10 single point with independent-particle optics (62 atoms, 36 k-points, 238 bands, k·p interpolation between the k-points): 46 s on 16 vCPUs (AMD EPYC).", "r²SCAN+rVV10 single point with independent-particle optics (62 atoms, 36 k-points, 1 k-point for the optics, 79 empty bands): 46 s on 16 vCPUs (AMD EPYC).", "Together these used 59 vCPU-minutes."]}}